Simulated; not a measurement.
{"formula": "ScB2", "space_group": "P6/mmm", "property": "relaxed structure and ground state", "method": {"name": "r²SCAN", "program": "ABINIT 10.8.3", "in_general": "The crystal is relaxed with density functional theory in ABINIT, a plane-wave PAW code, using r²SCAN, a meta-GGA functional, with spin. DFT starts from a learned potential's guess (PET-MAD or PET-OMat) where that lies near the starting structure, and from the starting structure too where the guess goes far. A few collinear magnetic orders are tried wherever a moment survives, and the relaxation keeps the starting symmetry unless such an order lowers it. All this is at 0 K, for perfectly ordered crystals, without zero-point energy, spin–orbit coupling, a Hubbard U or long-range dispersion forces. ABINIT's PAW files are the JTH set, which was made with PBE."}, "values": {"volume_Å3_per_atom": 10.07, "density_g_per_cm3": 3.66, "formation_energy_eV_per_atom": -0.902, "band_gap_eV": 0.0, "magnetic_order": "none"}, "structure": {"cell": {"a": 3.145, "c": 3.528}, "sites": [["Sc", "1a", 0, 0, 0], ["B", "2d", "1/3", "2/3", 0.5]], "relaxed_in": "r²SCAN", "starting_structure": "a measured one from the Crystallography Open Database", "before_relaxation": {"space_group": "P6/mmm", "cell": {"a": 3.15, "c": 3.52}, "sites": [["Sc", "1a", 0, 0, 0], ["B", "2d", "1/3", "2/3", 0.5]]}}, "measured": ["Measured at an unlisted temperature: a = 3.150 Å and c = 3.520 Å (Inorganic Materials (USSR) 3, 1304, 1967; COD 1510831). The relaxed volume is 0.1% smaller."], "notes_on_the_results": {"notes": ["Relaxed ScB₂: space group P6/mmm, 3 atoms in the primitive cell, 10.07 Å³ per atom, 3.66 g/cm³", "Neighbours: Sc has 12 B at 2.53 Å and 8 Sc (6 at 3.14 and 2 at 3.53 Å). B has 3 B at 1.82 Å and 6 Sc at 2.53 Å.", "Formation energy: −0.902 eV per atom, from hcp Sc (space group P6_3/mmc, ferromagnetic in r²SCAN, unlike the real metal; the moments lower it by about 40 meV per atom) and α-rhombohedral B (space group R-3m).", "Magnetism: no moments. No lower state came from starting with parallel spins.", "Band gap (r²SCAN): none, so it is a metal. The density of states at the Fermi level, averaged over about 0.1 eV, is 0.28 per eV per atom."]}, "run_times": {"this_calculation": ["ABINIT, r²SCAN single point, 3 runs (3 atoms, light settings): from 22 s (900 k-points) to 53 s (900 k-points, spin-polarised) on 16 vCPUs (AMD EPYC), summing to 2.0 min.", "The learned potential PET-OMat, finite-difference Hessian to precondition DFT's relaxation, 2 runs (3 atoms): 10 to 11 s each on 4 vCPUs (AMD EPYC).", "ABINIT, r²SCAN relaxation, 2 runs (3 atoms): 57 s (900 k-points, 3 steps) and 76 s (4,335 k-points, 2 steps) on 16 vCPUs (AMD EPYC).", "ABINIT, r²SCAN single point with band energies (3 atoms, 1,617 k-points, bands at 288 k-points): 46 s on 16 vCPUs (AMD EPYC).", "Together these used 82 vCPU-minutes."]}}